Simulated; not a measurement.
{"series": "ZnO with 4 X on cation sites, in a cell of 48 formula units, as a film at +1% strain", "what_changes": "the element X", "about": "These values are gathered from the members' own records, and the series may have further members that aren't given here. A pair of members is compared in the methods that have both. The methods disagree on it if two put it in opposite orders, each by more than any stated margin, and it's otherwise too close to tell if one is within that margin. Signs are counted likewise. A percentage is null where the mean size is within the margin. Agreement between methods doesn't show that they're right.", "quantities": [{"quantity": "the wurtzite phase's gap, in eV", "methods_and_checks": ["DFT, from structures that the learned potential PET-MAD proposed. Each semilocal functional has its own relaxations, and any other method is a single point on those of r²SCAN+rVV10. A film is a bulk cell, strained from its own composition's stress-free wurtzite phase. The gap counts a defect's level. The nearest checks against measurements follow. The HSE06 gap, against AlScN, AlBN, AlYN and ZnMgO films: 12% off on 13 values (mark 10%); the changes are 39% off; 7 of 8 go the right way. This missed our marks."], "members": [{"member": "Be", "r²SCAN+rVV10": 1.47, "r²SCAN": 1.52, "PBEsol": 0.98, "LDA": 1.08, "HSE06": 2.81}, {"member": "Ca", "r²SCAN+rVV10": 1.46, "r²SCAN": 1.51, "PBEsol": 0.99, "LDA": 1.08, "HSE06": 2.79}, {"member": "Cd", "r²SCAN+rVV10": 1.05, "r²SCAN": 1.1, "PBEsol": 0.58, "LDA": 0.65, "HSE06": 2.36}], "agreement": {"margin": 0.03, "all methods": {"on_each_member's_sign": {"agree": 3, "disagree": 0}, "on_each_pair's_order": {"agree": 2, "disagree": 0, "too_close_to_tell": 1}}, "r²SCAN against r²SCAN+rVV10": {"on_each_member's_sign": {"agree": 3, "disagree": 0}, "on_each_pair's_order": {"agree": 2, "disagree": 0, "too_close_to_tell": 1}, "mean_difference": 0.05, "mean_absolute_difference_as_percent_of_the_mean_size": 3.8, "mean_absolute_difference_in_changes_between_members_as_percent_of_their_mean_size": 0.0}, "PBEsol against r²SCAN+rVV10": {"on_each_member's_sign": {"agree": 3, "disagree": 0}, "on_each_pair's_order": {"agree": 2, "disagree": 0, "too_close_to_tell": 1}, "mean_difference": -0.477, "mean_absolute_difference_as_percent_of_the_mean_size": 35.9, "mean_absolute_difference_in_changes_between_members_as_percent_of_their_mean_size": 4.8}, "LDA against r²SCAN+rVV10": {"on_each_member's_sign": {"agree": 3, "disagree": 0}, "on_each_pair's_order": {"agree": 2, "disagree": 0, "too_close_to_tell": 1}, "mean_difference": -0.39, "mean_absolute_difference_as_percent_of_the_mean_size": 29.4, "mean_absolute_difference_in_changes_between_members_as_percent_of_their_mean_size": 4.8}, "HSE06 against r²SCAN+rVV10": {"on_each_member's_sign": {"agree": 3, "disagree": 0}, "on_each_pair's_order": {"agree": 2, "disagree": 0, "too_close_to_tell": 1}, "mean_difference": 1.33, "mean_absolute_difference_as_percent_of_the_mean_size": 100.0, "mean_absolute_difference_in_changes_between_members_as_percent_of_their_mean_size": 7.1}}}, {"quantity": "the barrier to uniform reversal by the layered hexagonal structure, in meV per formula unit", "methods_and_checks": ["DFT, from structures that the learned potential PET-MAD proposed. Each semilocal functional has its own relaxations, and any other method is a single point on those of r²SCAN+rVV10. A film is a bulk cell, strained from its own composition's stress-free wurtzite phase. A barrier is its top over the starting state, so it leaves out the larger climb from any lower structure on the way. Barriers have no measured values. The nearest checks against measurements follow, for r²SCAN+rVV10. The steepest slope of a uniform reversal's energy against its polarisation, in stress-free cells, against alloy films' coercive fields: 4.0 times as large on 9 values (mark 50%). This missed our marks. In clamped AlScN it's 6 times. Films switch by nuclei and moving walls. That slope's relative changes, against those of coercive fields: the changes are 39% off; 12 of 14 go the right way. This met our marks."], "members": [{"member": "Be", "r²SCAN+rVV10": 202.1, "r²SCAN": 199.4, "PBEsol": 201.5, "LDA": 219.7, "HSE06": 224.6}, {"member": "Ca", "r²SCAN+rVV10": 171.1, "r²SCAN": 172.9, "PBEsol": 173.9, "LDA": 185.9, "HSE06": 206.4}, {"member": "Cd", "r²SCAN+rVV10": 192.8, "r²SCAN": 194.1, "PBEsol": 194.3, "LDA": 209.5, "HSE06": 229.9}], "agreement": {"margin": 2.0, "all methods": {"on_each_member's_sign": {"agree": 3, "disagree": 0}, "on_each_pair's_order": {"agree": 2, "disagree": 1}}, "r²SCAN against r²SCAN+rVV10": {"on_each_member's_sign": {"agree": 3, "disagree": 0}, "on_each_pair's_order": {"agree": 3, "disagree": 0}, "mean_difference": 0.133, "mean_absolute_difference_as_percent_of_the_mean_size": 1.0, "mean_absolute_difference_in_changes_between_members_as_percent_of_their_mean_size": 14.5}, "PBEsol against r²SCAN+rVV10": {"on_each_member's_sign": {"agree": 3, "disagree": 0}, "on_each_pair's_order": {"agree": 3, "disagree": 0}, "mean_difference": 1.23, "mean_absolute_difference_as_percent_of_the_mean_size": 0.9, "mean_absolute_difference_in_changes_between_members_as_percent_of_their_mean_size": 11.0}, "LDA against r²SCAN+rVV10": {"on_each_member's_sign": {"agree": 3, "disagree": 0}, "on_each_pair's_order": {"agree": 3, "disagree": 0}, "mean_difference": 16.4, "mean_absolute_difference_as_percent_of_the_mean_size": 8.7, "mean_absolute_difference_in_changes_between_members_as_percent_of_their_mean_size": 9.0}, "HSE06 against r²SCAN+rVV10": {"on_each_member's_sign": {"agree": 3, "disagree": 0}, "on_each_pair's_order": {"agree": 2, "disagree": 1}, "mean_difference": 31.6, "mean_absolute_difference_as_percent_of_the_mean_size": 16.8, "mean_absolute_difference_in_changes_between_members_as_percent_of_their_mean_size": 47.1}}}, {"quantity": "the barrier on the lowest free path found, in meV per formula unit", "methods_and_checks": ["DFT, from structures that the learned potential PET-MAD proposed. Each semilocal functional has its own relaxations, and any other method is a single point on those of r²SCAN+rVV10. A film is a bulk cell, strained from its own composition's stress-free wurtzite phase. A barrier is its top over the starting state, so it leaves out the larger climb from any lower structure on the way. On a free path the rows of atoms needn't reverse in step, so its barrier depends on the cell's size. The main method is r²SCAN+rVV10. The other methods have only the saddle that is highest in the main one. Barriers have no measured values. The nearest checks against measurements follow, for r²SCAN+rVV10. The steepest slope of a uniform reversal's energy against its polarisation, in stress-free cells, against alloy films' coercive fields: 4.0 times as large on 9 values (mark 50%). This missed our marks. In clamped AlScN it's 6 times. Films switch by nuclei and moving walls. That slope's relative changes, against those of coercive fields: the changes are 39% off; 12 of 14 go the right way. This met our marks."], "members": [{"member": "Be", "r²SCAN+rVV10": 59.7, "r²SCAN": 54.6, "PBEsol": 53.3, "LDA": 60.4, "HSE06": 50.9}, {"member": "Ca", "r²SCAN+rVV10": 54.5, "r²SCAN": 50.0, "PBEsol": 48.7, "LDA": 55.0, "HSE06": 48.7}, {"member": "Cd", "r²SCAN+rVV10": 60.0, "r²SCAN": 55.1, "PBEsol": 53.3, "LDA": 60.2, "HSE06": 53.1}], "agreement": {"margin": 2.0, "all methods": {"on_each_member's_sign": {"agree": 3, "disagree": 0}, "on_each_pair's_order": {"agree": 2, "disagree": 0, "too_close_to_tell": 1}}, "r²SCAN against r²SCAN+rVV10": {"on_each_member's_sign": {"agree": 3, "disagree": 0}, "on_each_pair's_order": {"agree": 2, "disagree": 0, "too_close_to_tell": 1}, "mean_difference": -4.83, "mean_absolute_difference_as_percent_of_the_mean_size": 8.3, "mean_absolute_difference_in_changes_between_members_as_percent_of_their_mean_size": 10.9}, "PBEsol against r²SCAN+rVV10": {"on_each_member's_sign": {"agree": 3, "disagree": 0}, "on_each_pair's_order": {"agree": 2, "disagree": 0, "too_close_to_tell": 1}, "mean_difference": -6.3, "mean_absolute_difference_as_percent_of_the_mean_size": 10.8, "mean_absolute_difference_in_changes_between_members_as_percent_of_their_mean_size": 16.4}, "LDA against r²SCAN+rVV10": {"on_each_member's_sign": {"agree": 3, "disagree": 0}, "on_each_pair's_order": {"agree": 2, "disagree": 0, "too_close_to_tell": 1}, "mean_difference": 0.467, "mean_absolute_difference_as_percent_of_the_mean_size": 0.8, "mean_absolute_difference_in_changes_between_members_as_percent_of_their_mean_size": 9.1}, "HSE06 against r²SCAN+rVV10": {"on_each_member's_sign": {"agree": 3, "disagree": 0}, "on_each_pair's_order": {"agree": 2, "disagree": 0, "too_close_to_tell": 1}, "mean_difference": -7.17, "mean_absolute_difference_as_percent_of_the_mean_size": 12.3, "mean_absolute_difference_in_changes_between_members_as_percent_of_their_mean_size": 54.5}}}, {"quantity": "the polarisation that reverses by the layered hexagonal structure, in μC/cm²", "methods_and_checks": ["DFT, from structures that the learned potential PET-MAD proposed. Each semilocal functional has its own relaxations, and any other method is a single point on those of r²SCAN+rVV10. A film is a bulk cell, strained from its own composition's stress-free wurtzite phase. The nearest checks against measurements follow, for r²SCAN+rVV10. The polarisation, against the remanent one of AlScN, AlBN, AlYN, AlGdN, GaScN and ZnMgO films: 7% off on 15 values (mark 10%); the changes are 37% off; 6 of 6 go the right way. This met our marks."], "members": [{"member": "Be", "r²SCAN+rVV10": 83.6, "r²SCAN": 83.2, "PBEsol": 84.0, "LDA": 86.3}, {"member": "Ca", "r²SCAN+rVV10": 75.9, "r²SCAN": 75.7, "PBEsol": 76.9, "LDA": 78.9}, {"member": "Cd", "r²SCAN+rVV10": 78.8, "r²SCAN": 78.4, "PBEsol": 79.4, "LDA": 81.6}], "agreement": {"margin": 0.3, "all methods": {"on_each_member's_sign": {"agree": 3, "disagree": 0}, "on_each_pair's_order": {"agree": 3, "disagree": 0}}, "r²SCAN against r²SCAN+rVV10": {"on_each_member's_sign": {"agree": 3, "disagree": 0}, "on_each_pair's_order": {"agree": 3, "disagree": 0}, "mean_difference": -0.333, "mean_absolute_difference_as_percent_of_the_mean_size": 0.4, "mean_absolute_difference_in_changes_between_members_as_percent_of_their_mean_size": 2.6}, "PBEsol against r²SCAN+rVV10": {"on_each_member's_sign": {"agree": 3, "disagree": 0}, "on_each_pair's_order": {"agree": 3, "disagree": 0}, "mean_difference": 0.667, "mean_absolute_difference_as_percent_of_the_mean_size": 0.8, "mean_absolute_difference_in_changes_between_members_as_percent_of_their_mean_size": 7.8}, "LDA against r²SCAN+rVV10": {"on_each_member's_sign": {"agree": 3, "disagree": 0}, "on_each_pair's_order": {"agree": 3, "disagree": 0}, "mean_difference": 2.83, "mean_absolute_difference_as_percent_of_the_mean_size": 3.6, "mean_absolute_difference_in_changes_between_members_as_percent_of_their_mean_size": 3.9}}}]}